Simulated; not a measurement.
{"series": "on hydroxylated α-Al₂O₃(0001), with 15.3 bridging OH per nm²: GaL₃ binds at O–H and loses L as HL", "what_changes": "the ligand L", "about": "These values are gathered from the members' own records, and the series may have further members that aren't given here. A pair of members is compared in the methods that have both. The methods disagree on it if two put it in opposite orders, each by more than any stated margin, and it's otherwise too close to tell if one is within that margin. Signs are counted likewise. A percentage is null where the mean size is within the margin. Agreement between methods doesn't show that they're right.", "quantities": [{"quantity": "the barrier from the lowest earlier minimum on the surface to the saddle, in eV", "methods_and_checks": ["Plane-wave PAW DFT on slabs in the DFT code, with no zero-point terms. A learned potential proposed the structures, r²SCAN+rVV10 converged them, and any other method is a single point on those. This sort of step missed our check against measurements. Against 4 measured apparent activation energies, of silanes with silica's OH and of water with Al–CH₃, with zero-point terms added, r²SCAN+rVV10 was off by 0.27 eV on average (31% of their mean size), and too low in 2. On the same structures the error was 0.26 eV (30%) in HSE06-D3(BJ), 0.28 eV (33%) in rev-vdW-DF2, 0.48 eV (56%) in RPBE. Of 5 differences over 0.3 eV between those cases, r²SCAN+rVV10 had the right sign in 3, and was off by 0.45 eV (55%) on average. One reference was measured in supercritical CO₂, and one is our slope through two measured rates. No barrier of a metal precursor, or on a nitride, was checked. As a rough test of energies, one molecule's ligand exchanges in r²SCAN+rVV10 released this share of a whole cycle's measured heat, which includes the film's condensation: 72% for Al₂O₃. RPBE has no dispersion term, so can put a state that dispersion binds, as it does a large adsorbed molecule, far too high. The methods' agreement is therefore also counted without it."], "members": [{"member": "Et", "r²SCAN+rVV10": 1.07, "HSE06-D3(BJ)": 1.12, "rev-vdW-DF2": 1.04, "RPBE": 1.21, "ωB97M-V": 1.22}, {"member": "Me", "r²SCAN+rVV10": 1.13, "HSE06-D3(BJ)": 1.18, "rev-vdW-DF2": 1.08, "RPBE": 1.21, "ωB97M-V": 1.29}], "agreement": {"margin": 0.03, "all methods but RPBE": {"on_each_member's_sign": {"agree": 2, "disagree": 0}, "on_each_pair's_order": {"agree": 1, "disagree": 0}}, "all methods": {"on_each_member's_sign": {"agree": 2, "disagree": 0}, "on_each_pair's_order": {"agree": 0, "disagree": 0, "too_close_to_tell": 1}}, "HSE06-D3(BJ) against r²SCAN+rVV10": {"on_each_member's_sign": {"agree": 2, "disagree": 0}, "on_each_pair's_order": {"agree": 1, "disagree": 0}, "mean_difference": 0.05, "mean_absolute_difference_as_percent_of_the_mean_size": 4.5, "mean_absolute_difference_in_changes_between_members_as_percent_of_their_mean_size": 0.0}, "rev-vdW-DF2 against r²SCAN+rVV10": {"on_each_member's_sign": {"agree": 2, "disagree": 0}, "on_each_pair's_order": {"agree": 1, "disagree": 0}, "mean_difference": -0.04, "mean_absolute_difference_as_percent_of_the_mean_size": 3.6, "mean_absolute_difference_in_changes_between_members_as_percent_of_their_mean_size": 33.3}, "ωB97M-V against r²SCAN+rVV10": {"on_each_member's_sign": {"agree": 2, "disagree": 0}, "on_each_pair's_order": {"agree": 1, "disagree": 0}, "mean_difference": 0.155, "mean_absolute_difference_as_percent_of_the_mean_size": 14.1, "mean_absolute_difference_in_changes_between_members_as_percent_of_their_mean_size": 16.7}, "RPBE against r²SCAN+rVV10": {"on_each_member's_sign": {"agree": 2, "disagree": 0}, "on_each_pair's_order": {"agree": 0, "disagree": 0, "too_close_to_tell": 1}, "mean_difference": 0.11, "mean_absolute_difference_as_percent_of_the_mean_size": 10.0, "mean_absolute_difference_in_changes_between_members_as_percent_of_their_mean_size": 100.0}}}, {"quantity": "the largest rise on the whole way from the reactants to the products, any desorption included, in eV", "methods_and_checks": ["Plane-wave PAW DFT on slabs in the DFT code, with no zero-point terms. A learned potential proposed the structures, r²SCAN+rVV10 converged them, and any other method is a single point on those. This sort of step missed our check against measurements. Against 4 measured apparent activation energies, of silanes with silica's OH and of water with Al–CH₃, with zero-point terms added, r²SCAN+rVV10 was off by 0.27 eV on average (31% of their mean size), and too low in 2. On the same structures the error was 0.26 eV (30%) in HSE06-D3(BJ), 0.28 eV (33%) in rev-vdW-DF2, 0.48 eV (56%) in RPBE. Of 5 differences over 0.3 eV between those cases, r²SCAN+rVV10 had the right sign in 3, and was off by 0.45 eV (55%) on average. One reference was measured in supercritical CO₂, and one is our slope through two measured rates. No barrier of a metal precursor, or on a nitride, was checked. As a rough test of energies, one molecule's ligand exchanges in r²SCAN+rVV10 released this share of a whole cycle's measured heat, which includes the film's condensation: 72% for Al₂O₃. RPBE has no dispersion term, so can put a state that dispersion binds, as it does a large adsorbed molecule, far too high. The methods' agreement is therefore also counted without it."], "members": [{"member": "Et", "r²SCAN+rVV10": 1.07, "HSE06-D3(BJ)": 1.12, "rev-vdW-DF2": 1.04, "RPBE": 1.7, "ωB97M-V": 1.22}, {"member": "Me", "r²SCAN+rVV10": 1.13, "HSE06-D3(BJ)": 1.18, "rev-vdW-DF2": 1.08, "RPBE": 1.32, "ωB97M-V": 1.29}], "agreement": {"margin": 0.03, "all methods but RPBE": {"on_each_member's_sign": {"agree": 2, "disagree": 0}, "on_each_pair's_order": {"agree": 1, "disagree": 0}}, "all methods": {"on_each_member's_sign": {"agree": 2, "disagree": 0}, "on_each_pair's_order": {"agree": 0, "disagree": 1}}, "HSE06-D3(BJ) against r²SCAN+rVV10": {"on_each_member's_sign": {"agree": 2, "disagree": 0}, "on_each_pair's_order": {"agree": 1, "disagree": 0}, "mean_difference": 0.05, "mean_absolute_difference_as_percent_of_the_mean_size": 4.5, "mean_absolute_difference_in_changes_between_members_as_percent_of_their_mean_size": 0.0}, "rev-vdW-DF2 against r²SCAN+rVV10": {"on_each_member's_sign": {"agree": 2, "disagree": 0}, "on_each_pair's_order": {"agree": 1, "disagree": 0}, "mean_difference": -0.04, "mean_absolute_difference_as_percent_of_the_mean_size": 3.6, "mean_absolute_difference_in_changes_between_members_as_percent_of_their_mean_size": 33.3}, "ωB97M-V against r²SCAN+rVV10": {"on_each_member's_sign": {"agree": 2, "disagree": 0}, "on_each_pair's_order": {"agree": 1, "disagree": 0}, "mean_difference": 0.155, "mean_absolute_difference_as_percent_of_the_mean_size": 14.1, "mean_absolute_difference_in_changes_between_members_as_percent_of_their_mean_size": 16.7}, "RPBE against r²SCAN+rVV10": {"on_each_member's_sign": {"agree": 2, "disagree": 0}, "on_each_pair's_order": {"agree": 0, "disagree": 1}, "mean_difference": 0.41, "mean_absolute_difference_as_percent_of_the_mean_size": 37.3, "mean_absolute_difference_in_changes_between_members_as_percent_of_their_mean_size": 733.3}}}, {"quantity": "the saddle's energy from the gas, in eV", "methods_and_checks": ["Plane-wave PAW DFT on slabs in the DFT code, with no zero-point terms. A learned potential proposed the structures, r²SCAN+rVV10 converged them, and any other method is a single point on those. This sort of step missed our check against measurements. Against 4 measured apparent activation energies, of silanes with silica's OH and of water with Al–CH₃, with zero-point terms added, r²SCAN+rVV10 was off by 0.27 eV on average (31% of their mean size), and too low in 2. On the same structures the error was 0.26 eV (30%) in HSE06-D3(BJ), 0.28 eV (33%) in rev-vdW-DF2, 0.48 eV (56%) in RPBE. Of 5 differences over 0.3 eV between those cases, r²SCAN+rVV10 had the right sign in 3, and was off by 0.45 eV (55%) on average. One reference was measured in supercritical CO₂, and one is our slope through two measured rates. No barrier of a metal precursor, or on a nitride, was checked. As a rough test of energies, one molecule's ligand exchanges in r²SCAN+rVV10 released this share of a whole cycle's measured heat, which includes the film's condensation: 72% for Al₂O₃. RPBE has no dispersion term, so can put a state that dispersion binds, as it does a large adsorbed molecule, far too high. The methods' agreement is therefore also counted without it."], "members": [{"member": "Et", "r²SCAN+rVV10": -0.21, "HSE06-D3(BJ)": -0.23, "rev-vdW-DF2": 0.0, "RPBE": 1.7, "ωB97M-V": -0.1}, {"member": "Me", "r²SCAN+rVV10": -0.08, "HSE06-D3(BJ)": -0.06, "rev-vdW-DF2": 0.09, "RPBE": 1.32, "ωB97M-V": 0.1}], "agreement": {"margin": 0.03, "all methods but RPBE": {"on_each_member's_sign": {"agree": 0, "disagree": 1, "too_close_to_tell": 1}, "on_each_pair's_order": {"agree": 1, "disagree": 0}}, "all methods": {"on_each_member's_sign": {"agree": 0, "disagree": 2}, "on_each_pair's_order": {"agree": 0, "disagree": 1}}, "HSE06-D3(BJ) against r²SCAN+rVV10": {"on_each_member's_sign": {"agree": 2, "disagree": 0}, "on_each_pair's_order": {"agree": 1, "disagree": 0}, "mean_difference": 0.0, "mean_absolute_difference_as_percent_of_the_mean_size": 13.8, "mean_absolute_difference_in_changes_between_members_as_percent_of_their_mean_size": 30.8}, "rev-vdW-DF2 against r²SCAN+rVV10": {"on_each_member's_sign": {"agree": 0, "disagree": 1, "too_close_to_tell": 1}, "on_each_pair's_order": {"agree": 1, "disagree": 0}, "mean_difference": 0.19, "mean_absolute_difference_as_percent_of_the_mean_size": 131.0, "mean_absolute_difference_in_changes_between_members_as_percent_of_their_mean_size": 30.8}, "ωB97M-V against r²SCAN+rVV10": {"on_each_member's_sign": {"agree": 1, "disagree": 1}, "on_each_pair's_order": {"agree": 1, "disagree": 0}, "mean_difference": 0.145, "mean_absolute_difference_as_percent_of_the_mean_size": 100.0, "mean_absolute_difference_in_changes_between_members_as_percent_of_their_mean_size": 53.8}, "RPBE against r²SCAN+rVV10": {"on_each_member's_sign": {"agree": 0, "disagree": 2}, "on_each_pair's_order": {"agree": 0, "disagree": 1}, "mean_difference": 1.66, "mean_absolute_difference_as_percent_of_the_mean_size": 1141.4, "mean_absolute_difference_in_changes_between_members_as_percent_of_their_mean_size": 392.3}}}, {"quantity": "the adsorption energy, in eV", "methods_and_checks": ["Plane-wave PAW DFT on slabs in the DFT code, with no zero-point terms. A learned potential proposed the structures, r²SCAN+rVV10 converged them, and any other method is a single point on those. This sort of step missed our check against measurements. Against 4 measured apparent activation energies, of silanes with silica's OH and of water with Al–CH₃, with zero-point terms added, r²SCAN+rVV10 was off by 0.27 eV on average (31% of their mean size), and too low in 2. On the same structures the error was 0.26 eV (30%) in HSE06-D3(BJ), 0.28 eV (33%) in rev-vdW-DF2, 0.48 eV (56%) in RPBE. Of 5 differences over 0.3 eV between those cases, r²SCAN+rVV10 had the right sign in 3, and was off by 0.45 eV (55%) on average. One reference was measured in supercritical CO₂, and one is our slope through two measured rates. No barrier of a metal precursor, or on a nitride, was checked. As a rough test of energies, one molecule's ligand exchanges in r²SCAN+rVV10 released this share of a whole cycle's measured heat, which includes the film's condensation: 72% for Al₂O₃. RPBE has no dispersion term, so can put a state that dispersion binds, as it does a large adsorbed molecule, far too high. The methods' agreement is therefore also counted without it."], "members": [{"member": "Et", "r²SCAN+rVV10": -1.27, "HSE06-D3(BJ)": -1.35, "rev-vdW-DF2": -1.03, "RPBE": 0.49, "ωB97M-V": -1.32}, {"member": "Me", "r²SCAN+rVV10": -1.2, "HSE06-D3(BJ)": -1.24, "rev-vdW-DF2": -0.98, "RPBE": 0.11, "ωB97M-V": -1.2}], "agreement": {"margin": 0.03, "all methods but RPBE": {"on_each_member's_sign": {"agree": 2, "disagree": 0}, "on_each_pair's_order": {"agree": 1, "disagree": 0}}, "all methods": {"on_each_member's_sign": {"agree": 0, "disagree": 2}, "on_each_pair's_order": {"agree": 0, "disagree": 1}}, "HSE06-D3(BJ) against r²SCAN+rVV10": {"on_each_member's_sign": {"agree": 2, "disagree": 0}, "on_each_pair's_order": {"agree": 1, "disagree": 0}, "mean_difference": -0.06, "mean_absolute_difference_as_percent_of_the_mean_size": 4.9, "mean_absolute_difference_in_changes_between_members_as_percent_of_their_mean_size": 57.1}, "rev-vdW-DF2 against r²SCAN+rVV10": {"on_each_member's_sign": {"agree": 2, "disagree": 0}, "on_each_pair's_order": {"agree": 1, "disagree": 0}, "mean_difference": 0.23, "mean_absolute_difference_as_percent_of_the_mean_size": 18.6, "mean_absolute_difference_in_changes_between_members_as_percent_of_their_mean_size": 28.6}, "ωB97M-V against r²SCAN+rVV10": {"on_each_member's_sign": {"agree": 2, "disagree": 0}, "on_each_pair's_order": {"agree": 1, "disagree": 0}, "mean_difference": -0.025, "mean_absolute_difference_as_percent_of_the_mean_size": 2.0, "mean_absolute_difference_in_changes_between_members_as_percent_of_their_mean_size": 71.4}, "RPBE against r²SCAN+rVV10": {"on_each_member's_sign": {"agree": 0, "disagree": 2}, "on_each_pair's_order": {"agree": 0, "disagree": 1}, "mean_difference": 1.54, "mean_absolute_difference_as_percent_of_the_mean_size": 124.3, "mean_absolute_difference_in_changes_between_members_as_percent_of_their_mean_size": 642.9}}}, {"quantity": "the reaction energy, in eV", "methods_and_checks": ["Plane-wave PAW DFT on slabs in the DFT code, with no zero-point terms. A learned potential proposed the structures, r²SCAN+rVV10 converged them, and any other method is a single point on those. This sort of step missed our check against measurements. Against 4 measured apparent activation energies, of silanes with silica's OH and of water with Al–CH₃, with zero-point terms added, r²SCAN+rVV10 was off by 0.27 eV on average (31% of their mean size), and too low in 2. On the same structures the error was 0.26 eV (30%) in HSE06-D3(BJ), 0.28 eV (33%) in rev-vdW-DF2, 0.48 eV (56%) in RPBE. Of 5 differences over 0.3 eV between those cases, r²SCAN+rVV10 had the right sign in 3, and was off by 0.45 eV (55%) on average. One reference was measured in supercritical CO₂, and one is our slope through two measured rates. No barrier of a metal precursor, or on a nitride, was checked. As a rough test of energies, one molecule's ligand exchanges in r²SCAN+rVV10 released this share of a whole cycle's measured heat, which includes the film's condensation: 72% for Al₂O₃. RPBE has no dispersion term, so can put a state that dispersion binds, as it does a large adsorbed molecule, far too high. The methods' agreement is therefore also counted without it."], "members": [{"member": "Et", "r²SCAN+rVV10": -1.72, "HSE06-D3(BJ)": -1.79, "rev-vdW-DF2": -1.52, "RPBE": -0.62, "ωB97M-V": -1.73}, {"member": "Me", "r²SCAN+rVV10": -1.56, "HSE06-D3(BJ)": -1.59, "rev-vdW-DF2": -1.38, "RPBE": -0.62, "ωB97M-V": -1.54}], "agreement": {"margin": 0.03, "all methods but RPBE": {"on_each_member's_sign": {"agree": 2, "disagree": 0}, "on_each_pair's_order": {"agree": 1, "disagree": 0}}, "all methods": {"on_each_member's_sign": {"agree": 2, "disagree": 0}, "on_each_pair's_order": {"agree": 0, "disagree": 0, "too_close_to_tell": 1}}, "HSE06-D3(BJ) against r²SCAN+rVV10": {"on_each_member's_sign": {"agree": 2, "disagree": 0}, "on_each_pair's_order": {"agree": 1, "disagree": 0}, "mean_difference": -0.05, "mean_absolute_difference_as_percent_of_the_mean_size": 3.0, "mean_absolute_difference_in_changes_between_members_as_percent_of_their_mean_size": 25.0}, "rev-vdW-DF2 against r²SCAN+rVV10": {"on_each_member's_sign": {"agree": 2, "disagree": 0}, "on_each_pair's_order": {"agree": 1, "disagree": 0}, "mean_difference": 0.19, "mean_absolute_difference_as_percent_of_the_mean_size": 11.6, "mean_absolute_difference_in_changes_between_members_as_percent_of_their_mean_size": 12.5}, "ωB97M-V against r²SCAN+rVV10": {"on_each_member's_sign": {"agree": 2, "disagree": 0}, "on_each_pair's_order": {"agree": 1, "disagree": 0}, "mean_difference": 0.005, "mean_absolute_difference_as_percent_of_the_mean_size": 0.9, "mean_absolute_difference_in_changes_between_members_as_percent_of_their_mean_size": 18.8}, "RPBE against r²SCAN+rVV10": {"on_each_member's_sign": {"agree": 2, "disagree": 0}, "on_each_pair's_order": {"agree": 0, "disagree": 0, "too_close_to_tell": 1}, "mean_difference": 1.02, "mean_absolute_difference_as_percent_of_the_mean_size": 62.2, "mean_absolute_difference_in_changes_between_members_as_percent_of_their_mean_size": 100.0}}}]}